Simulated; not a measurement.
{"formula": "K2Ag2Te3", "space_group": "Cmcm", "property": "optical response and colour of a metal", "method": {"name": "r²SCAN+rVV10", "program": "dft", "known_error": "In our tests on 21 metals, its reflectance near 633 nm missed the measured one by 4 percentage points in the median, but by 19 to 28 in copper, TiN and AuAl₂, and in an earlier test by 38 in VN."}, "notes": ["The spectrum is that of independent particles, without local fields or spin–orbit coupling. The free electrons' damping isn't calculated, but taken as 0.1 eV. The transitions between bands are smeared by 0.1 eV, and their lifetimes, which would smooth peaks and dips, are left out.", "A reflectance is a flat surface's at normal incidence, and the colour is that of its mirror reflection in daylight. They and ε are means over polarisations. The film is free-standing and has that mean ε, and the sunlight is AM1.5G. The sphere is far smaller than the wavelength, and a value for a range is a mean over photon energy. The dip is the lowest clear local minimum from 390 to 750 nm, and its place is only rough.", "r²SCAN+rVV10 puts the filled d bands of Ag too high, so any transitions from them begin too low, in a true metal by some tenths of an eV.", "The remaining notes are on the crystal's structure and ground state.", "r²SCAN+rVV10 puts Cu's and Ag's filled d levels too high, so such a compound's gap is typically 0.6 to 1.1 eV too narrow, and can close."], "caution": "Some of these results are doubtful; see the notes after them.", "structure": {"cell": {"a": 5.016, "b": 24.326, "c": 7.066}, "sites": [["K", "4c", 0, 0.0206, 0.25], ["K", "4c", 0, 0.8333, 0.25], ["Ag", "8f", 0, 0.3042, 0.5513], ["Te", "4c", 0, 0.2256, 0.25], ["Te", "8f", 0, 0.4154, 0.0504]], "relaxed_in": "r²SCAN+rVV10", "starting_structure": "a calculated one from the Alexandria database"}, "values": {"unscreened_plasma_energy_of_free_electrons_eV": null, "polarisation_of_plasmon_and_onset": "none, as they are those of the mean ε", "lowest_plasmon_eV": null, "interband_onset_eV": 0.41, "reflectance_percent": {"450 nm": 24, "550 nm": 25, "633 nm": 23, "650 nm": 23}, "permittivity_at_633_nm": {"ε1": 7.8, "ε2": 2.4}, "dip_in_reflectance": {"wavelength_nm": 720, "reflectance_percent": 22}, "interband_ε2": {"0.5 eV": 1.8, "0.75 eV": 2.0, "1 eV": 2.1, "1.25 eV": 3.5, "1.5 eV": 3.6, "2 eV": 2.5, "3 eV": 3.3, "5 eV": 7.4}, "colour_CIELAB": {"L*": 57, "a*": -1, "b*": -1, "C*": 1}, "sunlight_absorbed_by_an_opaque_piece_percent": 75, "daylight_through_a_10_nm_film_percent": 67, "width_of_hyperbolic_range_eV": 0.0, "absorption_of_a_small_sphere_in_water_um2_per_um3": {"400 to 700 nm": 5.3, "700 to 1350 nm": 3.3}, "mean_interband_ε2_from_800_to_2500_nm": 2.7}, "ground_state": {"method": "r²SCAN+rVV10", "program": "dft", "energy_above_hull_meV_per_atom": 45, "magnetic_order": "none"}, "notes_on_the_results": {"notes": ["In this method it is a semimetal, whose few free carriers depend on how the Fermi level is smeared. Their plasma energy comes out about 0.6 eV (0.5 along a, 0.3 along b and 0.9 along c), which is too rough to count as a value, and the plasmon gets none either.", "Up to 8 eV, the mean ε₂ of the transitions between bands has local peaks of 4.3 at 1.4 eV, 3.4 at 2.4 eV and 11 at 3.4 eV. It first reaches 1 at 0.41 eV.", "At 633 nm, depending on the polarisation, it reflects 22% along a, 22% along b and 27% along c, a contrast of 6 points by the unrounded values.", "Between 0.5 and 5 eV, a small sphere of it in water absorbs with its most prominent peak at 2.52 eV, where its cross-section for each volume is 7.2 μm² per μm³ and ε is 5.2 + 4.4i for the polarisation that absorbs most. By 5 eV that cross-section has risen further, to 41. The sphere's plasmon needs ε₁ near −3.5 and a small ε₂.", "From 4.94 eV to 6.52 eV, ε₁ is negative for one polarisation and positive for another, and that is the widest of several such stretches. But to count as hyperbolic it has to be larger in size than ε₂ in both, and no such range is 0.05 eV wide. Within that stretch it comes nearest at 5.99 eV, where ε is 0.98 + 7.0i along a, −0.94 + 7.1i along b and −0.98 + 6.8i along c."]}, "run_times": {"this_property": ["r²SCAN+rVV10 single point with independent-particle optics (14 atoms, 162 k-points, 222 bands, k·p interpolation between the k-points): 56 s on 16 vCPUs (Intel Xeon)."]}}